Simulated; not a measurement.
{"formula": "Ge", "space_group": "Fd-3m", "property": "sound speeds, the Debye temperature, and rough estimates of the thermal conductivity", "method": {"name": "Christoffel's equation for sound, starting from the crystal as relaxed in vdW-DF-cx", "program": "VASP 6.6.1", "run_in": "vdW-DF-cx", "by_quantity": ["Debye temperature, longitudinal speed of sound, transverse speed of sound: vdW-DF-cx, from the elastic constants"], "in_general": "The elastic constants, from strained cells in the ground state's own method, give the speeds and the Debye temperature. Cahill's model gives the conductivity of a glass, and Slack's formula a rough one for the crystal, with no scattering calculated and the anharmonicity guessed from Poisson's ratio. In our test on 51 measured crystals, with r²SCAN's elastic constants, Slack's was typically off by a factor of 2.6, either way. The ground state's own program gives the stresses. Our own scripts fit the elastic constants to them, and apply the published formulas."}, "structure": {"origin_choice": 2, "cell": {"a": 5.68}, "sites": [["Ge", "8a", 0.125, 0.125, 0.125]], "relaxed_in": "vdW-DF-cx", "starting_structure": "a measured one from the Crystallography Open Database"}, "values": {"longitudinal_sound_speed_of_a_polycrystal_in_km/s": 4.99, "shear_sound_speed_of_a_polycrystal_in_km/s": 3.02, "Debye_mean_of_the_sound_speeds_in_km/s": 3.32, "highest_sound_speed_in_any_direction_in_km/s": 5.27, "lowest_sound_speed_in_any_direction_in_km/s": 2.58, "acoustic_impedance_of_a_polycrystal_in_MRayl": 26.3, "Debye_temperature_from_the_elastic_constants_in_K": 348, "least_lattice_thermal_conductivity_at_300_K_by_Cahill's_model_in_W/(m_K)": 0.7, "lattice_thermal_conductivity_at_300_K_by_Slack's_formula_in_W/(m_K)": null}, "notes_on_the_results": {"notes": ["Sound, from the elastic constants by VASP's vdW-DF-cx: in a polycrystal 4.99 km/s lengthwise and 3.02 in shear, from a bulk modulus of 66.7 GPa, a shear modulus of 48.1 GPa and a density of 5.26 g/cm³. Its acoustic impedance is 26.3 MRayl.", "The three waves' speeds in km/s are 4.64, 3.37 and 3.37 along a. Over all directions they range from 2.58 to 5.27.", "Debye temperature: 348 K, from a mean speed of 3.32 km/s, which is over the single crystal's directions and weights the slowest waves most.", "Cahill's model gives 0.70 W/(m K) at 300 K for the conductivity that its lattice would have as a glass, which is roughly the least that it could have.", "In vdW-DF-cx it is a metal, whose electrons carry and scatter heat, so Slack's estimate is left out."]}, "run_times": {"this_calculation": ["The learned potential PET-OMat, finite-difference Hessian to precondition DFT's relaxation, 2 runs (2 atoms): 8 to 9 s each on 4 vCPUs (AMD EPYC).", "VASP, vdW-DF-cx relaxation in a fixed cell for the elastic constants, 2 runs (2 atoms, 20×20×20 k-mesh, 3 steps): 3.8 to 4.3 min each on 16 vCPUs (AMD EPYC).", "Together these used 2.2 vCPU-hours."]}}